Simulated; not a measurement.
{"series": "Ions by the loss of Cl from HfCl₃₋ₙ(NH2)ₙ, in the gas", "what_changes": "the number of Cl ligands that NH2 replaces, n", "about": "These values are gathered from the members' own records, and the series may have further members that aren't given here. A pair of members is compared in the methods that have both. The methods disagree on it if two put it in opposite orders, each by more than any stated margin, and it's otherwise too close to tell if one is within that margin. Signs are counted likewise. A percentage is null where the mean size is within the margin. Agreement between methods doesn't show that they're right.", "quantities": [{"quantity": "the threshold at 0 K of dissociative attachment, with the electron on what is lost, in eV", "methods_and_checks": ["A threshold is the least energy that an electron has to bring for the parts at rest, with no barrier or resonance calculated, and a negative one means that the step gives out energy. Single points in PySCF, in a triple-zeta basis with diffuse functions (quadruple zeta for CCSD(T)), on ωB97X-D3(BJ) structures, with a shared spin–orbit shift and, unless the value is vertical, zero-point energy. A member may never have been made. Each ion has the lowest form that any start reached. Other isomers weren't searched for, and may lie lower. Thresholds of attachment aren't checked against measurements."], "members": [{"member": "e⁻ + HfCl3 → HfCl2 + Cl⁻", "note": "In the reference determinant of CCSD(T), HfCl2 is a mixture of spins (⟨S²⟩ is 0.51, against 0.00 for a pure singlet), which makes CCSD(T) and B2GP-PLYP-D3(BJ) less sure.", "ωB97M-V": 1.46, "PBE0-D3(BJ)": 1.72, "r²SCAN-D4": 1.85, "B2GP-PLYP-D3(BJ)": 1.7, "CCSD(T)": 1.57}, {"member": "e⁻ + HfCl2(NH2) → HfCl(NH2) + Cl⁻", "ωB97M-V": 1.55, "PBE0-D3(BJ)": 1.78, "r²SCAN-D4": 1.93, "B2GP-PLYP-D3(BJ)": 1.71, "CCSD(T)": 1.54}, {"member": "e⁻ + HfCl(NH2)2 → Hf(NH2)2 + Cl⁻", "ωB97M-V": 1.57, "PBE0-D3(BJ)": 1.81, "r²SCAN-D4": 2.14, "B2GP-PLYP-D3(BJ)": 1.7, "CCSD(T)": 1.54}], "agreement": {"margin": 0.05, "all methods": {"on_each_member's_sign": {"agree": 3, "disagree": 0}, "on_each_pair's_order": {"agree": 0, "disagree": 0, "too_close_to_tell": 3}}, "PBE0-D3(BJ) against ωB97M-V": {"on_each_member's_sign": {"agree": 3, "disagree": 0}, "on_each_pair's_order": {"agree": 2, "disagree": 0, "too_close_to_tell": 1}, "mean_difference": 0.243, "mean_absolute_difference_as_percent_of_the_mean_size": 15.9, "mean_absolute_difference_in_changes_between_members_as_percent_of_their_mean_size": 27.3}, "r²SCAN-D4 against ωB97M-V": {"on_each_member's_sign": {"agree": 3, "disagree": 0}, "on_each_pair's_order": {"agree": 2, "disagree": 0, "too_close_to_tell": 1}, "mean_difference": 0.447, "mean_absolute_difference_as_percent_of_the_mean_size": 29.3, "mean_absolute_difference_in_changes_between_members_as_percent_of_their_mean_size": 172.7}, "B2GP-PLYP-D3(BJ) against ωB97M-V": {"on_each_member's_sign": {"agree": 3, "disagree": 0}, "on_each_pair's_order": {"agree": 0, "disagree": 0, "too_close_to_tell": 3}, "mean_difference": 0.177, "mean_absolute_difference_as_percent_of_the_mean_size": 11.6, "mean_absolute_difference_in_changes_between_members_as_percent_of_their_mean_size": 100.0}, "CCSD(T) against ωB97M-V": {"on_each_member's_sign": {"agree": 3, "disagree": 0}, "on_each_pair's_order": {"agree": 0, "disagree": 0, "too_close_to_tell": 3}, "mean_difference": 0.0233, "mean_absolute_difference_as_percent_of_the_mean_size": 3.3, "mean_absolute_difference_in_changes_between_members_as_percent_of_their_mean_size": 127.3}}}, {"quantity": "the threshold at 0 K of dissociative ionisation, in eV", "methods_and_checks": ["A threshold is the least energy that an electron has to bring for the parts at rest, with no barrier or resonance calculated, and a negative one means that the step gives out energy. Single points in PySCF, in a triple-zeta basis with diffuse functions (quadruple zeta for CCSD(T)), on ωB97X-D3(BJ) structures, with a shared spin–orbit shift and, unless the value is vertical, zero-point energy. A member may never have been made. Each ion has the lowest form that any start reached. Other isomers weren't searched for, and may lie lower. The check that follows covers only the members that are marked as within it. On 16 measured thresholds of dissociative ionisation (of halomethanes, three hydrides and three carbonyls), ωB97M-V is off by a mean of 0.25 eV (2.1%), which passes the limit of 3% that was set beforehand, as do its trends."], "members": [{"member": "e⁻ + HfCl3 → HfCl2⁺ + Cl + 2 e⁻", "ωB97M-V": 12.71, "PBE0-D3(BJ)": 12.64, "r²SCAN-D4": 12.76, "B2GP-PLYP-D3(BJ)": 12.68, "CCSD(T)": 12.71}, {"member": "e⁻ + HfCl2(NH2) → HfCl(NH2)⁺ + Cl + 2 e⁻", "ωB97M-V": 12.13, "PBE0-D3(BJ)": 12.05, "r²SCAN-D4": 12.19, "B2GP-PLYP-D3(BJ)": 12.08, "CCSD(T)": 12.14}, {"member": "e⁻ + HfCl(NH2)2 → Hf(NH2)2⁺ + Cl + 2 e⁻", "ωB97M-V": 11.51, "PBE0-D3(BJ)": 11.43, "r²SCAN-D4": 11.6, "B2GP-PLYP-D3(BJ)": 11.47, "CCSD(T)": 11.54}], "agreement": {"margin": 0.05, "all methods": {"on_each_member's_sign": {"agree": 3, "disagree": 0}, "on_each_pair's_order": {"agree": 3, "disagree": 0}}, "PBE0-D3(BJ) against ωB97M-V": {"on_each_member's_sign": {"agree": 3, "disagree": 0}, "on_each_pair's_order": {"agree": 3, "disagree": 0}, "mean_difference": -0.0767, "mean_absolute_difference_as_percent_of_the_mean_size": 0.6, "mean_absolute_difference_in_changes_between_members_as_percent_of_their_mean_size": 0.8}, "r²SCAN-D4 against ωB97M-V": {"on_each_member's_sign": {"agree": 3, "disagree": 0}, "on_each_pair's_order": {"agree": 3, "disagree": 0}, "mean_difference": 0.0667, "mean_absolute_difference_as_percent_of_the_mean_size": 0.6, "mean_absolute_difference_in_changes_between_members_as_percent_of_their_mean_size": 3.3}, "B2GP-PLYP-D3(BJ) against ωB97M-V": {"on_each_member's_sign": {"agree": 3, "disagree": 0}, "on_each_pair's_order": {"agree": 3, "disagree": 0}, "mean_difference": -0.04, "mean_absolute_difference_as_percent_of_the_mean_size": 0.3, "mean_absolute_difference_in_changes_between_members_as_percent_of_their_mean_size": 1.7}, "CCSD(T) against ωB97M-V": {"on_each_member's_sign": {"agree": 3, "disagree": 0}, "on_each_pair's_order": {"agree": 3, "disagree": 0}, "mean_difference": 0.0133, "mean_absolute_difference_as_percent_of_the_mean_size": 0.1, "mean_absolute_difference_in_changes_between_members_as_percent_of_their_mean_size": 2.5}}}, {"quantity": "the threshold at 0 K of dissociative attachment, with the electron on what remains, in eV", "methods_and_checks": ["A threshold is the least energy that an electron has to bring for the parts at rest, with no barrier or resonance calculated, and a negative one means that the step gives out energy. Single points in PySCF, in a triple-zeta basis with diffuse functions (quadruple zeta for CCSD(T)), on ωB97X-D3(BJ) structures, with a shared spin–orbit shift and, unless the value is vertical, zero-point energy. A member may never have been made. Each ion has the lowest form that any start reached. Other isomers weren't searched for, and may lie lower. Thresholds of attachment aren't checked against measurements."], "members": [{"member": "e⁻ + HfCl3 → HfCl2⁻ + Cl", "ωB97M-V": 3.79, "PBE0-D3(BJ)": 3.96, "r²SCAN-D4": 4.18, "B2GP-PLYP-D3(BJ)": 3.86, "CCSD(T)": 3.75}, {"member": "e⁻ + HfCl2(NH2) → HfCl(NH2)⁻ + Cl", "ωB97M-V": 4.49, "PBE0-D3(BJ)": 4.6, "r²SCAN-D4": 4.8, "B2GP-PLYP-D3(BJ)": 4.52, "CCSD(T)": 4.39}, {"member": "e⁻ + HfCl(NH2)2 → Hf(NH2)2⁻ + Cl", "ωB97M-V": 5.11, "PBE0-D3(BJ)": 5.12, "r²SCAN-D4": 5.29, "B2GP-PLYP-D3(BJ)": 5.13, "CCSD(T)": 4.95}], "agreement": {"margin": 0.05, "all methods": {"on_each_member's_sign": {"agree": 3, "disagree": 0}, "on_each_pair's_order": {"agree": 3, "disagree": 0}}, "PBE0-D3(BJ) against ωB97M-V": {"on_each_member's_sign": {"agree": 3, "disagree": 0}, "on_each_pair's_order": {"agree": 3, "disagree": 0}, "mean_difference": 0.0967, "mean_absolute_difference_as_percent_of_the_mean_size": 2.2, "mean_absolute_difference_in_changes_between_members_as_percent_of_their_mean_size": 12.1}, "r²SCAN-D4 against ωB97M-V": {"on_each_member's_sign": {"agree": 3, "disagree": 0}, "on_each_pair's_order": {"agree": 3, "disagree": 0}, "mean_difference": 0.293, "mean_absolute_difference_as_percent_of_the_mean_size": 6.6, "mean_absolute_difference_in_changes_between_members_as_percent_of_their_mean_size": 15.9}, "B2GP-PLYP-D3(BJ) against ωB97M-V": {"on_each_member's_sign": {"agree": 3, "disagree": 0}, "on_each_pair's_order": {"agree": 3, "disagree": 0}, "mean_difference": 0.04, "mean_absolute_difference_as_percent_of_the_mean_size": 0.9, "mean_absolute_difference_in_changes_between_members_as_percent_of_their_mean_size": 3.8}, "CCSD(T) against ωB97M-V": {"on_each_member's_sign": {"agree": 3, "disagree": 0}, "on_each_pair's_order": {"agree": 3, "disagree": 0}, "mean_difference": -0.1, "mean_absolute_difference_as_percent_of_the_mean_size": 2.2, "mean_absolute_difference_in_changes_between_members_as_percent_of_their_mean_size": 9.1}}}]}